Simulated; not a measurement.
{"material": "amorphous Y₁O₀.₉₁N₀.₃₉ on monolayer MoS₂", "family": "amorphous insulators on monolayer channels", "design": {"channel": "MoS2", "host": "Y", "guest": null, "share": 0.5, "nitrogen": 0.3}, "what": "one periodic stack of amorphous Y₁O₀.₉₁N₀.₃₉ and monolayer MoS₂, with two interfaces", "formula": "Mo12Y48H8N20O46S24", "method": "A stack is periodic, with one perfect trigonal prismatic sheet of 12 formula units between the two faces of a film of the insulator. The film was melted and quenched alone by the learned potential PET-MAD, with every mass set to 25 u, and four hydrogens on each face, which extra anions balance (two H₂O in an oxide). Restraints kept it within 21 Å, the anions apart, and each hydrogen on an anion near its face. That potential, with D3's dispersion, laid the sheet on the film and set the stack's height. Then r²SCAN+rVV10 relaxed its atoms for up to about eight steps at Γ, and r²SCAN at one other k-point lined up the sheet and the film's middle by the potentials at their atoms. The insulator's edges are medians over 6 cells of the glass alone, which PET-MAD quenched and r²SCAN relaxed. They are from PBE0 with 1/ε∞ of exact exchange, in one snapshot of PET-MAD's zero-point and 300 K vibrations. The sheet is cut from the 2H crystal, as r²SCAN+rVV10 relaxes that. Its edges are the free sheet's in HSE06, each moved as spin–orbit coupling moves r²SCAN's. The code is our DFT code, but for the crystal, the spin–orbit shifts and the glass's ε∞, which are VASP's.", "check_against_measurements": {"summary": "This method failed its check, against 20 barriers for holes by photoemission on MoS₂ and WS₂ of one or more layers. A change of insulator was 1.31 eV off (root mean square), where 0.5 was allowed and predicting no change gives 1.28. The values were 1.0 eV off, and the worst, one each of TiO₂ and ZnO, 2.5 eV. Three changes of channel on silica were 0.95 eV off, against 0.57. Six conduction edges by internal photoemission were from 0.4 eV too low to 1.4 eV too high. These figures are from before hydrogen was tethered to the anions in the melt. The channel's gap, which the barrier for electrons subtracts, is unchecked, as are the density, the permittivity and the bonds.", "properties": {}}, "caveats": ["The barriers rest on the dipoles of the film's faces, which the potential and the assumed amount of hydrogen set, and the standard errors leave that out. The potential feels no long-range field, and nothing keeps a film unpolarised. So a stack's barriers are for the film's middle, between faces whose own can differ by 2 eV. An insulator that is grown on a sheet may meet it quite differently, and its screening of the sheet's gap isn't included.", "A stack has a gap if r²SCAN gives it over 0.3 eV at its one k-point. The others are averaged in, and the mean is unsound if they are the majority.", "By our own rule, a cell is partly crystallised if its cations' strongest Bragg peak is over half a perfect crystal's. Glassy ones have 0.15 to 0.4 of it, and some lie between.", "The hybrid's gaps of these glasses can miss those of real films by about 2 eV either way. Silica's is 9.9 eV against a measured 8.9 (Afanas'ev and Stesmans, 2000).", "The quick quench leaves defects in some films, such as molecules of water, or silicon with under four anions."], "caution": "Some of these results are doubtful; see the notes after them.", "this_stack": {"electron_barrier_ev": null, "hole_barrier_ev": null, "r2scan_gap_at_one_k_point_ev": 0.006}, "mean_of_all_stacks": {"electron_barrier_ev": null, "hole_barrier_ev": null, "percent_with_a_gap": 18.75}, "partly_crystallised": false, "strongest_bragg_peak_of_the_cations": 0.356, "closest_pair_across_without_hydrogen": {"atoms": "S–O", "angstrom": 2.91}, "hydrogens_on_no_anion": 0, "oxygens_with_two_or_more_hydrogens": 0, "quench_ps": 13.8, "structure_from_learned_potential": {"lattice_angstrom": [[11.0, 0.0, 0.0], [-5.5, 9.526, 0.0], [0.0, 0.0, 24.783]], "sites_fractional": [["Mo", 0.1619, 0.6596, 0.0528], ["S", 0.8261, 0.3271, 0.9892], ["S", 0.8248, 0.3245, 0.1131], ["Mo", 0.3287, 0.9926, 0.0525], ["S", 0.9956, 0.6602, 0.9903], ["S", 0.9952, 0.6594, 0.116], ["Mo", 0.1595, 0.1575, 0.0524], ["S", 0.8288, 0.8244, 0.9894], ["S", 0.8283, 0.8269, 0.1154], ["Mo", 0.3264, 0.4905, 0.0529], ["S", 0.9941, 0.1591, 0.9883], ["S", 0.9916, 0.1585, 0.1145], ["Mo", 0.4961, 0.8247, 0.0524], ["S", 0.1617, 0.4938, 0.9896], ["S", 0.1588, 0.4901, 0.1151], ["Mo", 0.495, 0.325, 0.0527], ["S", 0.1615, 0.9906, 0.9903], ["S", 0.1627, 0.9936, 0.1157], ["Mo", 0.6629, 0.6588, 0.0528], ["S", 0.3267, 0.3238, 0.9901], ["S", 0.3275, 0.3238, 0.1153], ["Mo", 0.8283, 0.9916, 0.0513], ["S", 0.494, 0.6539, 0.9911], ["S", 0.4948, 0.6578, 0.1156], ["Mo", 0.6592, 0.1578, 0.0511], ["S", 0.3305, 0.8263, 0.9904], ["S", 0.3305, 0.8277, 0.1151], ["Mo", 0.8282, 0.4942, 0.0522], ["S", 0.4928, 0.159, 0.9894], ["S", 0.4949, 0.1577, 0.1149], ["Mo", 0.9948, 0.8259, 0.0531], ["S", 0.6621, 0.4923, 0.9899], ["S", 0.6623, 0.4927, 0.1157], ["Mo", 0.9934, 0.3252, 0.0513], ["S", 0.6616, 0.9921, 0.9888], ["S", 0.6635, 0.9943, 0.1137], ["O", 0.8934, 0.35, 0.227], ["Y", 0.3238, 0.1831, 0.2359], ["O", 0.4659, 0.4353, 0.4202], ["Y", 0.6584, 0.918, 0.5618], ["O", 0.5514, 0.7776, 0.4835], ["O", 0.0008, 0.8346, 0.3602], ["O", 0.3524, 0.7766, 0.5743], ["O", 0.2718, 0.9698, 0.2551], ["O", 0.6976, 0.4765, 0.5105], ["N", 0.422, 0.9019, 0.7772], ["O", 0.5586, 0.0562, 0.5494], ["Y", 0.5918, 0.2439, 0.5028], ["Y", 0.4994, 0.4179, 0.7331], ["N", 0.9515, 0.9877, 0.2687], ["N", 0.1937, 0.4157, 0.8492], ["O", 0.5277, 0.3213, 0.22], ["Y", 0.0273, 0.943, 0.5597], ["Y", 0.1786, 0.7468, 0.761], ["Y", 0.9099, 0.1389, 0.6773], ["N", 0.0006, 0.815, 0.7714], ["N", 0.6342, 0.963, 0.2541], ["Y", 0.4849, 0.2095, 0.3755], ["O", 0.9504, 0.5081, 0.4081], ["N", 0.2833, 0.766, 0.4515], ["O", 0.8621, 0.3048, 0.8609], ["Y", 0.0344, 0.534, 0.6226], ["Y", 0.5207, 0.1311, 0.7577], ["N", 0.0378, 0.0196, 0.6678], ["O", 0.0118, 0.1823, 0.7649], ["Y", 0.2625, 0.2587, 0.4631], ["Y", 0.6561, 0.195, 0.6276], ["N", 0.0524, 0.5275, 0.7782], ["Y", 0.693, 0.3641, 0.8651], ["O", 0.3393, 0.2563, 0.3213], ["O", 0.3399, 0.1984, 0.7711], ["Y", 0.6851, 0.5243, 0.6023], ["O", 0.8053, 0.6889, 0.438], ["Y", 0.4375, 0.513, 0.341], ["O", 0.5781, 0.8399, 0.6475], ["O", 0.1142, 0.735, 0.675], ["Y", 0.3333, 0.8753, 0.6464], ["O", 0.7568, 0.9518, 0.3871], ["O", 0.9496, 0.4505, 0.5403], ["Y", 0.9127, 0.924, 0.4328], ["N", 0.9207, 0.6033, 0.2743], ["Y", 0.536, 0.8989, 0.4144], ["N", 0.2342, 0.9667, 0.5919], ["N", 0.3863, 0.1352, 0.4593], ["O", 0.179, 0.7211, 0.3318], ["O", 0.2681, 0.6689, 0.2298], ["N", 0.0191, 0.3662, 0.6781], ["Y", 0.7618, 0.6399, 0.7856], ["O", 0.5342, 0.2891, 0.5875], ["Y", 0.3269, 0.6309, 0.5108], ["Y", 0.3915, 0.8564, 0.2881], ["Y", 0.1066, 0.2056, 0.3268], ["Y", 0.833, 0.2855, 0.3843], ["O", 0.1502, 0.2538, 0.2318], ["Y", 0.9266, 0.6193, 0.4995], ["Y", 0.8592, 0.1404, 0.2381], ["O", 0.5084, 0.4139, 0.8777], ["O", 0.2023, 0.4914, 0.582], ["O", 0.7006, 0.3513, 0.3387], ["Y", 0.32, 0.9342, 0.5194], ["Y", 0.3439, 0.2095, 0.8593], ["Y", 0.8313, 0.5986, 0.3591], ["Y", 0.1813, 0.4433, 0.7444], ["Y", 0.8531, 0.3859, 0.7325], ["O", 0.7899, 0.8115, 0.8428], ["N", 0.3107, 0.6576, 0.7024], ["O", 0.7173, 0.1576, 0.7138], ["O", 0.8547, 0.9536, 0.5156], ["N", 0.1823, 0.4232, 0.4662], ["O", 0.3686, 0.3917, 0.665], ["Y", 0.5199, 0.7869, 0.7355], ["N", 0.9034, 0.7048, 0.5832], ["N", 0.4724, 0.7378, 0.3474], ["O", 0.7195, 0.618, 0.6949], ["O", 0.535, 0.7928, 0.8808], ["Y", 0.4247, 0.9141, 0.8636], ["Y", 0.4269, 0.5529, 0.8611], ["O", 0.6538, 0.1632, 0.4305], ["Y", 0.7349, 0.4048, 0.2483], ["Y", 0.1823, 0.5726, 0.397], ["O", 0.5359, 0.5971, 0.5639], ["O", 0.1735, 0.1939, 0.5474], ["O", 0.6591, 0.6185, 0.3184], ["Y", 0.9987, 0.8217, 0.8637], ["O", 0.0835, 0.8707, 0.4811], ["O", 0.2, 0.4444, 0.3297], ["O", 0.0995, 0.1239, 0.4076], ["Y", 0.6064, 0.6019, 0.4774], ["Y", 0.3923, 0.5908, 0.6303], ["O", 0.7962, 0.421, 0.6487], ["N", 0.104, 0.0672, 0.8613], ["O", 0.4961, 0.1372, 0.8553], ["Y", 0.0428, 0.3105, 0.5394], ["Y", 0.0476, 0.5208, 0.8638], ["N", 0.1879, 0.7771, 0.8658], ["Y", 0.946, 0.7832, 0.6725], ["Y", 0.1082, 0.0532, 0.7547], ["Y", 0.9995, 0.2098, 0.8495], ["N", 0.5087, 0.5929, 0.7784], ["Y", 0.0738, 0.5208, 0.2711], ["Y", 0.313, 0.1855, 0.6181], ["O", 0.9201, 0.2287, 0.3182], ["O", 0.4468, 0.1033, 0.6744], ["O", 0.4179, 0.9928, 0.3596], ["Y", 0.2039, 0.8852, 0.4006], ["Y", 0.7013, 0.8383, 0.312], ["O", 0.8173, 0.1318, 0.5969], ["O", 0.8634, 0.5854, 0.8616], ["N", 0.6657, 0.3814, 0.7771], ["Y", 0.0494, 0.8343, 0.2752], ["H", 0.9728, 0.9961, 0.2277], ["H", 0.6055, 0.9227, 0.2158], ["H", 0.2891, 0.6731, 0.1921], ["H", 0.1932, 0.3432, 0.2138], ["H", 0.089, 0.0678, 0.9023], ["H", 0.5719, 0.8142, 0.9171], ["H", 0.1842, 0.7713, 0.9074], ["H", 0.7101, 0.8119, 0.859]]}, "structure_after_r2scan": {"lattice_angstrom": [[11.0, 0.0, 0.0], [-5.5, 9.526, 0.0], [0.0, 0.0, 24.783]], "sites_fractional": [["Mo", 0.1018, 0.6654, 0.055], ["S", 0.7669, 0.3347, 0.9908], ["S", 0.7652, 0.3319, 0.1156], ["Mo", 0.2681, 1.0, 0.054], ["S", 0.9367, 0.6694, 0.9922], ["S", 0.9349, 0.6663, 0.118], ["Mo", 0.1017, 0.1662, 0.0544], ["S", 0.7689, 0.8327, 0.9917], ["S", 0.7669, 0.8342, 0.1181], ["Mo", 0.2637, 0.4965, 0.0541], ["S", 0.9362, 0.1665, 0.9906], ["S", 0.9339, 0.1664, 0.1164], ["Mo", 0.4342, 0.8327, 0.0544], ["S", 0.1005, 0.5002, 0.9908], ["S", 0.0989, 0.4973, 0.1173], ["Mo", 0.4365, 0.3338, 0.0535], ["S", 0.0989, 0.9967, 0.9925], ["S", 0.1028, 0.0006, 0.118], ["Mo", 0.6034, 0.6672, 0.0547], ["S", 0.268, 0.3321, 0.9907], ["S", 0.2706, 0.333, 0.1165], ["Mo", 0.7688, 0.9991, 0.0536], ["S", 0.4317, 0.6623, 0.9925], ["S", 0.4333, 0.6643, 0.1165], ["Mo", 0.5973, 0.1664, 0.0527], ["S", 0.2685, 0.833, 0.9928], ["S", 0.2686, 0.8341, 0.1174], ["Mo", 0.7676, 0.5015, 0.0543], ["S", 0.4308, 0.1659, 0.9896], ["S", 0.433, 0.1659, 0.1161], ["Mo", 0.9326, 0.8331, 0.0557], ["S", 0.6031, 0.5029, 0.9915], ["S", 0.6013, 0.4999, 0.1174], ["Mo", 0.9349, 0.3337, 0.0534], ["S", 0.6003, 0.9989, 0.9906], ["S", 0.6017, 0.0018, 0.1157], ["O", 0.9084, 0.3447, 0.2243], ["Y", 0.3354, 0.1865, 0.2382], ["O", 0.4818, 0.4228, 0.4216], ["Y", 0.6772, 0.9197, 0.5586], ["O", 0.5516, 0.7665, 0.487], ["O", 0.0034, 0.8236, 0.3616], ["O", 0.3002, 0.7402, 0.573], ["O", 0.277, 0.9736, 0.2546], ["O", 0.7153, 0.4662, 0.5106], ["N", 0.4623, 0.8961, 0.7786], ["O", 0.5539, 0.0352, 0.5536], ["Y", 0.5933, 0.2304, 0.5058], ["Y", 0.5241, 0.4074, 0.7334], ["N", 0.9556, 0.9807, 0.2734], ["N", 0.2265, 0.4272, 0.8472], ["O", 0.5403, 0.3179, 0.217], ["Y", 0.0365, 0.9445, 0.5586], ["Y", 0.2135, 0.7502, 0.7587], ["Y", 0.9453, 0.1519, 0.6751], ["N", 0.0276, 0.8196, 0.7697], ["N", 0.6426, 0.9649, 0.2553], ["Y", 0.4989, 0.2159, 0.3785], ["O", 0.9612, 0.5117, 0.4066], ["N", 0.2885, 0.7675, 0.4494], ["O", 0.8989, 0.3092, 0.8674], ["Y", 0.0807, 0.5509, 0.6171], ["Y", 0.5583, 0.1267, 0.758], ["N", 0.0607, 0.0211, 0.6639], ["O", 0.0475, 0.1905, 0.7622], ["Y", 0.2711, 0.251, 0.4616], ["Y", 0.6762, 0.1909, 0.6279], ["N", 0.0788, 0.5306, 0.7753], ["Y", 0.7262, 0.3612, 0.8637], ["O", 0.3525, 0.2632, 0.322], ["O", 0.3711, 0.189, 0.7722], ["Y", 0.7154, 0.5221, 0.6025], ["O", 0.8101, 0.6829, 0.4394], ["Y", 0.4416, 0.5096, 0.3448], ["O", 0.5773, 0.8394, 0.6398], ["O", 0.146, 0.7412, 0.6738], ["Y", 0.3684, 0.8747, 0.6425], ["O", 0.7588, 0.9433, 0.3886], ["O", 0.997, 0.4701, 0.5356], ["Y", 0.9182, 0.9151, 0.4304], ["N", 0.9224, 0.5954, 0.2725], ["Y", 0.5399, 0.8953, 0.4158], ["N", 0.246, 0.9724, 0.5945], ["N", 0.3916, 0.1245, 0.4619], ["O", 0.1858, 0.727, 0.3275], ["O", 0.2796, 0.6799, 0.2265], ["N", 0.0547, 0.3746, 0.6741], ["Y", 0.7897, 0.635, 0.7846], ["O", 0.55, 0.2861, 0.5908], ["Y", 0.3208, 0.6206, 0.5069], ["Y", 0.3993, 0.8618, 0.2888], ["Y", 0.1149, 0.2048, 0.3291], ["Y", 0.8443, 0.2872, 0.386], ["O", 0.1495, 0.2403, 0.2335], ["Y", 0.9429, 0.618, 0.4963], ["Y", 0.8729, 0.1359, 0.241], ["O", 0.5316, 0.3997, 0.877], ["O", 0.2269, 0.472, 0.5783], ["O", 0.7098, 0.3469, 0.3391], ["Y", 0.3108, 0.9196, 0.5196], ["Y", 0.3752, 0.1934, 0.86], ["Y", 0.8338, 0.5929, 0.3588], ["Y", 0.2116, 0.4454, 0.743], ["Y", 0.885, 0.3978, 0.7261], ["O", 0.8079, 0.7855, 0.8508], ["N", 0.3356, 0.6575, 0.6998], ["O", 0.7547, 0.165, 0.7113], ["O", 0.8709, 0.9592, 0.5129], ["N", 0.193, 0.416, 0.4586], ["O", 0.3755, 0.3827, 0.6709], ["Y", 0.5437, 0.778, 0.7317], ["N", 0.9261, 0.7084, 0.5817], ["N", 0.47, 0.7339, 0.3496], ["O", 0.7497, 0.6118, 0.6937], ["O", 0.5662, 0.7843, 0.8833], ["Y", 0.4602, 0.9077, 0.8641], ["Y", 0.4607, 0.5482, 0.8594], ["O", 0.6659, 0.1646, 0.4336], ["Y", 0.7443, 0.3904, 0.2487], ["Y", 0.1946, 0.5812, 0.3908], ["O", 0.5617, 0.587, 0.568], ["O", 0.1862, 0.1921, 0.5456], ["O", 0.6598, 0.6171, 0.3221], ["Y", 0.027, 0.8231, 0.8604], ["O", 0.0927, 0.8688, 0.482], ["O", 0.2055, 0.445, 0.3245], ["O", 0.1187, 0.1043, 0.405], ["Y", 0.6148, 0.5902, 0.4806], ["Y", 0.4084, 0.5742, 0.628], ["O", 0.8273, 0.4186, 0.6425], ["N", 0.1316, 0.07, 0.858], ["O", 0.5343, 0.1311, 0.857], ["Y", 0.0521, 0.3024, 0.5367], ["Y", 0.0785, 0.528, 0.861], ["N", 0.2208, 0.784, 0.8625], ["Y", 0.9766, 0.7845, 0.6708], ["Y", 0.1399, 0.0572, 0.7535], ["Y", 0.0364, 0.2203, 0.8477], ["N", 0.5391, 0.5884, 0.7765], ["Y", 0.0856, 0.5244, 0.2663], ["Y", 0.3268, 0.1943, 0.6153], ["O", 0.9243, 0.2201, 0.3211], ["O", 0.477, 0.0951, 0.6767], ["O", 0.4281, 0.9981, 0.3601], ["Y", 0.2134, 0.8978, 0.4002], ["Y", 0.7012, 0.8336, 0.3127], ["O", 0.839, 0.1354, 0.5941], ["O", 0.8945, 0.5834, 0.8594], ["N", 0.6968, 0.3774, 0.7757], ["Y", 0.0559, 0.8282, 0.277], ["H", 0.9829, 0.9927, 0.2329], ["H", 0.6074, 0.9486, 0.216], ["H", 0.3286, 0.6738, 0.1953], ["H", 0.1948, 0.336, 0.2206], ["H", 0.1127, 0.0663, 0.8989], ["H", 0.6146, 0.8042, 0.9175], ["H", 0.215, 0.7802, 0.9041], ["H", 0.7359, 0.8094, 0.8575]]}, "definitions": "The barrier for holes is the channel's valence edge less the insulator's, and that for electrons is the insulator's conduction edge less the channel's. By our own rule, the glass's valence edge passes over one filled level for every 20 anions, which in oxides usually puts it 0.2 to 0.7 eV under the highest, and with nitrogen can put it further. Its conduction edge passes over up to as many empty levels that are spread over fewer than ten atoms.", "notes_on_the_results": {"caveats": ["Half or more of this design's stacks partly crystallised, so its mean barriers aren't those of a wholly amorphous insulator."], "why_null": "Most of this design's stacks have no gap, so charge can cross their interfaces and pin the line-up. The mean barriers are left null, as are those of each stack with no gap."}, "run_times": ["r²SCAN and HSE06 on the channel in our DFT code, 2 runs (3 to 12 atoms): 8 to 30 s each on 16 vCPUs (AMD EPYC, Intel Xeon).", "melt, quench and vibrations of the glass with PET-MAD, 6 runs (99 atoms): 997 to 1,136 s each on 4 vCPUs (Intel Xeon).", "r²SCAN relaxation of the glass in our DFT code, 6 runs (99 atoms): 90 to 743 s each on 16 vCPUs (AMD EPYC).", "levels of the glass in our DFT code, once with HSE06 and twice with dielectric-dependent PBE0, 6 runs (99 atoms): 201 to 365 s each on 16 vCPUs (AMD EPYC).", "melt and quench of the film with PET-MAD, 16 runs (122 atoms): 657 to 1,640 s each on 4 vCPUs (AMD EPYC, Intel Xeon).", "relaxation of the sheet on the film with PET-MAD and D3, 16 runs (158 atoms): 178 to 999 s each on 4 vCPUs (AMD EPYC, Intel Xeon).", "r²SCAN+rVV10 relaxation of the stack in our DFT code, 16 runs (158 atoms): 54 to 138 s each on 16 vCPUs (AMD EPYC, Intel Xeon)."]}